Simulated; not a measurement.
{"formula": "Sb2S3", "space_group": "Pnma", "property": "a dopant's or impurity's charge states, levels and formation energy", "of": {"defect": "Cr on Sb's site", "site": ["Sb", "4c", 0.3524, 0.25, 0.9652]}, "series": ["Guests on Sb's site in Sb2S3 (Pnma)", "Cr on Sb's site in different crystals"], "results": {"r²SCAN+rVV10": {"method": {"name": "r²SCAN+rVV10 supercell at one k-point, searched from several starting structures in PBEsol, with more supplied afterwards, corrected for its size, and set against HSE06's band edges, with the energies of the states that are stable or nearly so from a larger supercell of 120 atoms at four k-points", "program": "VASP 6.6.1 for the supercells and the alignment of the band edges, and our DFT code for the host's permittivities, gap in HSE06 and competing phases, with our own scripts for the search, the relaxations and the size correction", "known_error": "As it's run here, against 45 measured levels of 3d metals on a site (19 in Si or Ge), this method was 0.21 eV off on average, or 17% of the gap (101% at worst), and mostly too high, where guessing mid-gap is 24% off. Any that it didn't find in the gap (8) count as at its edge. That missed our pass mark, since it often mistook the change from one guest to another. As it's run here, 30 levels of 3d metals were 0.19 eV from measured ones on average, or 22% of their mean depth, and mostly too high. Any that it didn't find in the gap (1) count as at its edge. The tests of the method as it's run here weren't blind: the calculation, and our rules for which values count, were refined after results on those cases had been seen, though nothing was fitted to them. With earlier builds and no larger supercell, a blind test passed our mark on 28 levels of Ti to Cu, nearly all in tetrahedral semiconductors, whose depths were 0.18 eV from measured ones on average (21% of the mean depth), though both in gaps of over 3.5 eV were 0.8 eV too high. Formation energies were checked only for 8 interstitial 3d metals in Si, and were 0.43 eV (16%) from measured ones on average, and mostly too low.", "formation_energies": "They are VASP's, all shifted by under 0.01 eV, which is our DFT code's difference from it on single points at a charge of 0, each with its own elements. That is because VASP's PAW files here are lighter."}, "values": {"host_band_gap_in_HSE06_eV": 1.83, "stable_charges": [0, -1, -2, -3], "further_charges_may_be_stable": true, "transition_levels": [{"charges": "0/-1", "above_valence_band_eV": 1.38, "below_conduction_band_eV": 0.45}, {"charges": "-1/-2", "above_valence_band_eV": 1.48, "below_conduction_band_eV": 0.35}, {"charges": "-2/-3", "above_valence_band_eV": 1.67, "below_conduction_band_eV": 0.16}], "formation_energy_with_fermi_level_at_valence_band_top_eV": {"0": 0.9, "-1": 2.28, "-2": 3.76, "-3": 5.43}, "formation_energy_with_fermi_level_in_mid_gap_eV": 0.9, "growth_for_these_energies": {"favours_the_defect": "most", "chemical_potentials_from_elements_at_0_K_eV": {"Cr": -1.99, "Sb": 0.0}, "in_equilibrium_with": ["solid CrSbS₃ from the Materials Project"]}, "unpaired_electrons": {"0": 3, "-1": 4, "-2": null, "-3": 4}, "capture_of_a_carrier": {"check_of_the_relaxation_energy": {"method": "r²SCAN+rVV10 in VASP, on its own structures, corrected for each cell's size", "in_the_first_supercell_at_one_k_point_eV": 0.51, "in_120_atoms_with_four_k_points_eV": 0.52}, "charge_before": -1, "captures": "hole", "zero_phonon_line_eV": 1.38, "relaxation_energy_eV": 0.51, "mean_phonon_energy_meV": 28, "huang_rhys_factor": 18.2, "classical_barrier_to_nonradiative_capture_eV": 0.37, "emission_peak_if_radiative_eV": 0.87, "emission_width_at_300_K_eV": 0.4}}, "bader_charges": {"method": "Bader's partition of r²SCAN+rVV10's density in our DFT code, on VASP's structures and spins, in units of e. They are usually much smaller than formal charges.", "by_the_cell's_charge": {"+3": {"guest": 1.38, "atom_that_it_replaces": 1.28, "nearest_neighbours": [{"element": "S", "count": 5, "mean_charge": -0.68, "in_the_perfect_crystal": -0.86}]}, "0": {"guest": 1.38, "atom_that_it_replaces": 1.28, "nearest_neighbours": [{"element": "S", "count": 5, "mean_charge": -0.87, "in_the_perfect_crystal": -0.86}]}, "−1": {"guest": 1.21, "atom_that_it_replaces": 1.28, "nearest_neighbours": [{"element": "S", "count": 5, "mean_charge": -0.92, "in_the_perfect_crystal": -0.86}]}, "−2": {"guest": 1.4, "atom_that_it_replaces": 1.28, "nearest_neighbours": [{"element": "S", "count": 6, "mean_charge": -0.89, "in_the_perfect_crystal": -0.86}]}, "−3": {"guest": 1.2, "atom_that_it_replaces": 1.28, "nearest_neighbours": [{"element": "S", "count": 5, "mean_charge": -0.93, "in_the_perfect_crystal": -0.86}]}}}, "second_code": {"method": "Our DFT code repeated the stable states in r²SCAN+rVV10 as single points on VASP's structures and spins, with its own PAW files and its own energies of the elements. It then searched each for a lower electronic state, with the spin free and the atoms held. The structures, the band edges, any change in a larger supercell and any hydrogen-like estimate are taken from the first calculation, so those aren't checked.", "levels_above_valence_band": {"(0/−1)": {"VASP_eV": 1.38, "dft_eV": 1.41, "difference_as_percent_of_the_gap": 1.3}, "(−1/−2)": {"VASP_eV": 1.48, "dft_eV": 1.48, "difference_as_percent_of_the_gap": -0.1}, "(−2/−3)": {"VASP_eV": 1.67, "dft_eV": 1.7, "difference_as_percent_of_the_gap": 1.8}}, "formation_energy_from_the_elements_in_mid_gap": {"VASP_eV": -1.09, "dft_eV": -1.1, "difference_as_percent": -0.3}, "search_by_charge": {"+3": "It found a state 0.13 eV below its first run, with opposed moments and no net spin.", "0": "It found no state more than 0.05 eV lower.", "−1": "It found no state more than 0.05 eV lower.", "−2": "It found no state more than 0.05 eV lower.", "−3": "It found no state more than 0.05 eV lower."}}}, "HSE06": {"method": {"name": "HSE06 supercell at one k-point, with the atoms relaxed from where r²SCAN+rVV10 left them after a search in PBEsol, and from the structures that were supplied afterwards, and corrected for its size, with r²SCAN+rVV10's changes of energy in a larger supercell of 120 atoms at four k-points", "program": "Our DFT code, after the semilocal runs in VASP 6.6.1, with our own scripts for the search, the relaxations and the size correction", "known_error": "As it's run here, against 45 measured levels of 3d metals on a site (19 in Si or Ge), this method was 0.18 eV off on average, or 16% of the gap (101% at worst), where guessing mid-gap is 24% off. Any that it didn't find in the gap (7) count as at its edge. That missed our pass mark, since it often mistook the change from one guest to another. As it's run here, 30 levels of 3d metals were 0.18 eV from measured ones on average, or 21% of their mean depth. Any that it didn't find in the gap (5) count as at its edge. The tests of the method as it's run here weren't blind: the calculation, and our rules for which values count, were refined after results on those cases had been seen, though nothing was fitted to them."}, "values": {"host_band_gap_eV": 1.84, "stable_charges": [0, -1, -3], "transition_levels": [{"charges": "0/-1", "above_valence_band_eV": 1.08, "below_conduction_band_eV": 0.75}, {"charges": "-1/-3", "above_valence_band_eV": 1.65, "below_conduction_band_eV": 0.19}], "capture_of_a_carrier": {"check_of_the_relaxation_energy": {"method": "r²SCAN+rVV10 in VASP, on its own structures, corrected for each cell's size", "in_the_first_supercell_at_one_k_point_eV": 0.51, "in_120_atoms_with_four_k_points_eV": 0.52}, "charge_before": -1, "captures": "hole", "zero_phonon_line_eV": 1.08, "relaxation_energy_eV": 0.66, "mean_phonon_energy_meV": 28, "huang_rhys_factor": 23.6, "classical_barrier_to_nonradiative_capture_eV": 0.07, "emission_peak_if_radiative_eV": null, "emission_width_at_300_K_eV": null}}}, "DD-RSH-CAM": {"method": {"name": "DD-RSH-CAM supercell at one k-point, with the atoms relaxed from where r²SCAN+rVV10 left them after a search in PBEsol, and from the structures that were supplied afterwards, and corrected for its size, with r²SCAN+rVV10's changes of energy in a larger supercell of 120 atoms at four k-points", "program": "Our DFT code, after the semilocal runs in VASP 6.6.1, with our own scripts for the search, the relaxations and the size correction", "known_error": "As it's run here, against 42 measured levels of 3d metals on a site (19 in Si or Ge), this method was 0.23 eV off on average, or 19% of the gap (89% at worst), where guessing mid-gap is 24% off. Any that it didn't find in the gap (7) count as at its edge. That missed our pass mark, since it often mistook the change from one guest to another. It gave no value for 3 more. As it's run here, 27 levels of 3d metals were 0.44 eV from measured ones on average, or 51% of their mean depth. We count that as a miss. Any that it didn't find in the gap (7) count as at its edge. It gave no value for 3 more, which may be the harder ones. The tests of the method as it's run here weren't blind: the calculation, and our rules for which values count, were refined after results on those cases had been seen, though nothing was fitted to them."}, "values": {"host_band_gap_eV": 1.81, "stable_charges": [0, -1, -3], "transition_levels": [{"charges": "0/-1", "above_valence_band_eV": 0.8, "below_conduction_band_eV": 1.02}, {"charges": "-1/-3", "above_valence_band_eV": 1.63, "below_conduction_band_eV": 0.18}], "capture_of_a_carrier": {"check_of_the_relaxation_energy": {"method": "r²SCAN+rVV10 in VASP, on its own structures, corrected for each cell's size", "in_the_first_supercell_at_one_k_point_eV": 0.38, "in_120_atoms_with_four_k_points_eV": 0.37}, "charge_before": 0, "captures": "electron", "zero_phonon_line_eV": 1.02, "relaxation_energy_eV": 0.66, "mean_phonon_energy_meV": 33, "huang_rhys_factor": 19.8, "classical_barrier_to_nonradiative_capture_eV": 0.05, "emission_peak_if_radiative_eV": null, "emission_width_at_300_K_eV": null}}}}, "agreement": "The functionals r²SCAN+rVV10, HSE06 and DD-RSH-CAM agree that this defect can turn negative (an acceptor level), but not on its charges: in r²SCAN+rVV10 it is stable at a charge of 0, −1, −2 and −3; in HSE06 and DD-RSH-CAM at 0, −1 and −3. A level counts here however deep it is, and needn't dope the crystal. Further charges may be stable in r²SCAN+rVV10. Of the levels that can be compared, (0/−1) differs most: r²SCAN+rVV10, HSE06 and DD-RSH-CAM put it 75%, 59% and 44% of the way up their gaps, and differ by 31% of the gap. These results aren't independent: they share the structures that were supplied, the hybrids otherwise start from r²SCAN+rVV10's structures and spins, or from each other's, and try no other charge, and r²SCAN+rVV10 takes HSE06's band edges.", "formation_energy_from_the_elements_in_mid_gap": {"about": "The guest comes from its element at 0 K, and any atom that it replaces returns to its own, so no compound limits their chemical potentials. The Fermi level is in the middle of HSE06's gap, and each method has its own lowest charge there. The elements have r²SCAN's structures and magnetic orders in each method, but for weak moments and moves worth under 0.05 eV, and any change that r²SCAN found in a larger supercell is added in each, unless the notes on HSE06 say otherwise. Unless it's noted otherwise, the r²SCAN and rev-vdW-DF2 values are VASP's, shifted by our DFT code's difference from it on single points in r²SCAN. The HSE06 value comes from the same code and supercells as its levels, with no dispersion forces. The rev-vdW-DF2 value comes from single points in VASP on r²SCAN's structures and spins, at each charge within 0.5 eV of the lowest in r²SCAN. HSE06's and rev-vdW-DF2's formation energies haven't been checked against measurements. HSE06's value rests on elemental Cr, and a hybrid is poorly suited to a magnetic metal.", "r²SCAN+rVV10": {"program": "VASP, shifted towards our DFT code", "charge": 0, "energy_eV": -1.1}, "HSE06": {"program": "our DFT code", "charge": 0, "energy_eV": -1.4, "by_charge_with_fermi_level_at_valence_band_top_eV": {"0": -1.4, "−1": -0.32, "−3": 2.98}}, "rev-vdW-DF2": {"program": "VASP, shifted towards our DFT code", "charge": 0, "energy_eV": -0.42}, "agreement": {"on_the_sign": "they agree", "spread_eV": 0.98, "spread_as_percent_of_the_mean_size": 101}}, "explaining_quantities": {"about": "These are for the first supercell, and the charges that came out stable, except those whose energy is only an estimate. Each functional relaxes from the last one's structure, and stops once it's predicted to gain under 8 meV more (16 in r²SCAN, after its first step), so distances may be a few hundredths of an Å off its own minimum, or still the last one's. One k-point can split bonds that should be equal, by as much as 6% for a soft centre in a narrow gap, and so a splitting of that size doesn't show a real distortion. A guest's move off its site may be false too. Orbitals are Kohn–Sham ones at the supercell's one k-point, which misses the band edges, and count from that functional's own valence-band top with no correction for the cell's charge, so they aren't transition levels. The nearest atoms needn't all be bonded.", "host_band_edges_on_r²SCAN+rVV10's_structure_with_the_mean_potentials_aligned": {"r²SCAN+rVV10": {"valence_band_top_eV": 0.0, "conduction_band_bottom_eV": 1.45}, "HSE06": {"valence_band_top_eV": -0.23, "conduction_band_bottom_eV": 1.6}}, "host_static_permittivity_in_r²SCAN_principal_values": [11.1, 76.5, 126.2], "r²SCAN+rVV10": {"moments_and_shares": "within VASP's atomic spheres", "nearest_atoms_of_the_replaced_atom_Å": {"S": [2.47, 2.68, 2.68, 2.84, 2.84]}, "by_charge": {"+3": {"is_settled": false, "nearest_atoms_Å": {"S": [2.04, 2.16, 2.27, 2.35, 2.45]}, "guest_off_its_site_Å": 0.82, "largest_move_of_a_host_atom_Å": 0.65, "the_cell's_moment_μB": 0, "highest_filled_orbital": {"eV": -0.02, "percent_on_the_guest": 1}, "lowest_empty_orbital": {"eV": 0.33, "percent_on_the_guest": 58}}, "0": {"nearest_atoms_Å": {"S": [2.31, 2.45, 2.45, 2.46, 2.47]}, "guest_off_its_site_Å": 0.32, "largest_move_of_a_host_atom_Å": 0.33, "the_cell's_moment_μB": 3, "moment_on_the_guest_μB": 2.78, "highest_filled_orbital": {"eV": -0.1, "percent_on_the_guest": 13}, "lowest_empty_orbital": {"eV": 1.22, "percent_on_the_guest": 63}}, "-1": {"nearest_atoms_Å": {"S": [2.48, 2.48, 2.51, 2.51, 2.54]}, "guest_off_its_site_Å": 0.32, "largest_move_of_a_host_atom_Å": 0.39, "the_cell's_moment_μB": 4, "moment_on_the_guest_μB": 3.3, "highest_filled_orbital": {"eV": 1.01, "percent_on_the_guest": 70}, "lowest_empty_orbital": {"eV": 1.74, "percent_on_the_guest": 20}}, "-2": {"is_settled": false, "nearest_atoms_Å": {"S": [2.36, 2.4, 2.45, 2.45, 2.47, 2.49]}, "guest_off_its_site_Å": 0.37, "largest_move_of_a_host_atom_Å": 1.32, "the_cell's_moment_μB": 3, "moment_on_the_guest_μB": 2.71, "highest_filled_orbital": {"eV": 0.53, "percent_on_the_guest": 6}, "lowest_empty_orbital": {"eV": 1.56, "percent_on_the_guest": 47}}, "-3": {"nearest_atoms_Å": {"S": [2.48, 2.49, 2.5, 2.51, 2.54]}, "guest_off_its_site_Å": 0.33, "largest_move_of_a_host_atom_Å": 0.62, "the_cell's_moment_μB": 4, "moment_on_the_guest_μB": 3.31, "highest_filled_orbital": {"eV": 0.89, "percent_on_the_guest": 66}, "lowest_empty_orbital": {"eV": 1.59, "percent_on_the_guest": 25}}}}, "HSE06": {"moments_and_shares": "Hirshfeld's and Voronoi's, in our DFT code", "nearest_atoms_of_the_replaced_atom_Å": {"S": [2.44, 2.67, 2.67, 2.82, 2.83]}, "by_charge": {"0": {"nearest_atoms_Å": {"S": [2.27, 2.43, 2.43, 2.44, 2.44]}, "guest_off_its_site_Å": 0.4, "largest_move_of_a_host_atom_Å": 0.34, "the_cell's_moment_μB": 3, "moment_on_the_guest_μB": 2.99, "highest_filled_orbital": {"eV": -0.18, "percent_on_the_guest": 2}, "lowest_empty_orbital": {"eV": 1.8, "percent_on_the_guest": 48}}, "-1": {"nearest_atoms_Å": {"S": [2.49, 2.5, 2.5, 2.51, 2.58]}, "guest_off_its_site_Å": 0.29, "largest_move_of_a_host_atom_Å": 0.43, "the_cell's_moment_μB": 4, "moment_on_the_guest_μB": 3.71, "highest_filled_orbital": {"eV": 0.34, "percent_on_the_guest": 45}, "lowest_empty_orbital": {"eV": 2.19, "percent_on_the_guest": 0}}, "-3": {"nearest_atoms_Å": {"S": [2.48, 2.49, 2.5, 2.5, 2.59]}, "guest_off_its_site_Å": 0.24, "largest_move_of_a_host_atom_Å": 0.92, "the_cell's_moment_μB": 4, "moment_on_the_guest_μB": 3.7, "highest_filled_orbital": {"eV": 0.34, "percent_on_the_guest": 7}, "lowest_empty_orbital": {"eV": 2.09, "percent_on_the_guest": 2}}}}, "DD-RSH-CAM": {"moments_and_shares": "Hirshfeld's and Voronoi's, in our DFT code", "nearest_atoms_of_the_replaced_atom_Å": {"S": [2.44, 2.67, 2.67, 2.82, 2.83]}, "by_charge": {"0": {"nearest_atoms_Å": {"S": [2.29, 2.44, 2.45, 2.45, 2.46]}, "guest_off_its_site_Å": 0.39, "largest_move_of_a_host_atom_Å": 0.33, "the_cell's_moment_μB": 3, "moment_on_the_guest_μB": 3.09, "highest_filled_orbital": {"eV": -0.21, "percent_on_the_guest": 1}, "lowest_empty_orbital": {"eV": 1.84, "percent_on_the_guest": 46}}, "-1": {"nearest_atoms_Å": {"S": [2.53, 2.53, 2.53, 2.54, 2.62]}, "guest_off_its_site_Å": 0.26, "largest_move_of_a_host_atom_Å": 0.42, "the_cell's_moment_μB": 4, "moment_on_the_guest_μB": 3.78, "highest_filled_orbital": {"eV": -0.07, "percent_on_the_guest": 16}, "lowest_empty_orbital": {"eV": 2.18, "percent_on_the_guest": 0}}, "-3": {"nearest_atoms_Å": {"S": [2.51, 2.52, 2.53, 2.53, 2.62]}, "guest_off_its_site_Å": 0.21, "largest_move_of_a_host_atom_Å": 0.91, "the_cell's_moment_μB": 4, "moment_on_the_guest_μB": 3.77, "highest_filled_orbital": {"eV": 0.33, "percent_on_the_guest": 0}, "lowest_empty_orbital": {"eV": 2.08, "percent_on_the_guest": 1}}}}}, "structure": {"host": {"relaxed_in": "r²SCAN+rVV10", "relaxed_by": "our DFT code", "cell": {"a": 11.467, "b": 3.841, "c": 11.223}, "sites": [["Sb", "4c", 0.029, 0.25, 0.1735], ["Sb", "4c", 0.3524, 0.25, 0.9652], ["S", "4c", 0.0497, 0.25, 0.6223], ["S", "4c", 0.2047, 0.25, 0.3092], ["S", "4c", 0.3759, 0.25, 0.561]], "starting_structure": "a calculated one from the Materials Project"}, "defect_in_r²SCAN+rVV10": {"supercell_vectors_Å": [[0.0, 0.0, -11.223], [0.0, -11.467, 0.0], [-11.522, 0.0, 0.0]], "the_16_nearest_atoms_from_the_guest_by_charge_Å": {"+3, not settled": [["S", -0.04, 1.81, -0.95], ["S", 1.44, -1.04, -1.22], ["S", 1.48, 0.4, 1.68], ["S", -1.73, -1.05, -1.19], ["S", -1.7, 0.34, 1.73], ["Sb", 1.9, 2.88, 1.12], ["Sb", -2.04, 2.79, 1.21], ["Sb", 1.72, 0.82, -3.2], ["Sb", -2.04, 0.77, -3.07], ["Sb", 3.76, -0.56, 0.32], ["Sb", -3.77, -0.66, 0.36], ["S", 1.57, -3.22, 1.41], ["S", 3.73, 1.72, -0.68], ["S", -2.3, -3.25, 1.38], ["S", -0.18, -0.45, -4.25], ["S", -4.01, 1.64, -0.64]], "0": [["S", 0.0, 2.08, -0.99], ["S", 1.71, -0.87, -1.52], ["S", -1.72, -0.88, -1.51], ["S", -1.71, 0.74, 1.61], ["S", 1.73, 0.74, 1.59], ["S", 1.87, -2.88, 1.15], ["S", -1.94, -2.9, 1.16], ["Sb", -1.87, 3.09, 0.75], ["Sb", 1.89, 3.1, 0.74], ["Sb", -3.74, -0.33, 0.08], ["Sb", 3.75, -0.32, 0.08], ["Sb", 1.89, 1.06, -3.18], ["Sb", -1.92, 1.05, -3.19], ["S", -3.85, 1.94, -0.91], ["S", 3.86, 1.94, -0.92], ["S", -0.02, -2.02, 3.95]], "-1": [["S", 1.75, -0.91, -1.5], ["S", -1.77, -0.91, -1.49], ["S", -1.73, 0.78, 1.63], ["S", 1.74, 0.78, 1.64], ["S", 0.0, 2.31, -1.06], ["S", 1.88, -2.86, 1.2], ["Sb", 1.84, 3.08, 0.67], ["Sb", -1.84, 3.08, 0.69], ["S", -1.99, -2.89, 1.21], ["Sb", 3.72, -0.31, 0.12], ["Sb", -3.73, -0.31, 0.12], ["Sb", 1.89, 1.02, -3.11], ["Sb", -1.93, 1.01, -3.12], ["S", 3.85, 1.94, -0.91], ["S", -3.86, 1.94, -0.9], ["S", -0.02, -0.03, -4.43]], "-2, not settled": [["S", -0.09, 2.15, -0.97], ["S", 0.79, -2.18, 0.6], ["S", 1.7, -0.67, -1.62], ["S", -1.79, -0.82, -1.47], ["S", 1.65, 0.84, 1.63], ["S", -1.75, 0.74, 1.61], ["Sb", 3.65, -0.28, 0.09], ["Sb", -1.93, 3.11, 0.74], ["Sb", 1.82, 3.19, 0.81], ["Sb", -3.75, -0.34, 0.18], ["Sb", -2.02, 1.17, -3.05], ["Sb", 1.83, 1.3, -3.17], ["S", -2.52, -2.82, 1.2], ["S", -0.1, 0.16, -4.38], ["S", 3.8, 2.02, -0.86], ["Sb", 0.24, -3.73, 2.38]], "-3": [["S", 1.75, -0.9, -1.52], ["S", -1.77, -0.85, -1.53], ["S", 1.73, 0.74, 1.65], ["S", -1.74, 0.79, 1.63], ["S", 0.02, 2.32, -1.04], ["S", -1.91, -2.68, 1.05], ["S", 1.99, -2.77, 1.13], ["Sb", 1.89, 3.02, 0.64], ["Sb", -1.82, 3.12, 0.74], ["Sb", -3.72, -0.28, 0.11], ["Sb", 3.71, -0.48, 0.16], ["Sb", 1.91, 1.07, -3.08], ["Sb", -1.93, 1.1, -3.13], ["S", 3.84, 1.93, -0.89], ["S", -0.02, 0.03, -4.4], ["S", -3.86, 1.97, -0.9]]}}}, "notes": {"on all the methods": ["Charges from +3 to −3 were calculated, in a supercell of 60 atoms whose images lie 11.2 Å apart. There, at one mean-value k-point, away from Γ, VASP relaxed 164 defect structures with PBEsol, and then, with r²SCAN+rVV10, the best at each charge that the defect held. A relaxation stops, often at its first step in the second functional, once it is predicted to gain under 4 meV more in the first or 8 meV in the second (16 after its first step), and that gain is counted. One that runs out of steps may have up to 50 meV left. The size correction (after Kumagai and Oba) uses a static permittivity of 11 to 126 by axis. Of the structures in PBEsol, 48 began from random distortions on the reported site, at charges of +3, +2, +1, 0, −1 and −3, and four of these came to no usable end. Where PBEsol left other forms near the best there, the lowest few were relaxed in r²SCAN+rVV10 too. Last, eight in PBEsol began from the best structure of a nearby charge. That stage found no clearly lower state that is counted. Since the first supercell's size can decide between close structures, two more of them, at a charge of −3, were relaxed in r²SCAN+rVV10 in a larger one too. For the charge −3 such a structure lies 0.13 eV (7% of HSE06's gap) below the earlier choice there, and 0.15 eV above it in the first supercell. It takes that one's place in both cells. Unless it was supplied later, a structure that was replaced didn't go on to the hybrids, in which it could be the lower. Afterwards the best structure on the reported site was relaxed again in r²SCAN+rVV10 with another net moment: 2 μB at +3 and 3 μB at −2. Such starting structures were picked by the spins that a hybrid or a second code had found in a first pass, by close d orbitals, or by the next charge's new spin. That gave a lower state, in the first supercell by 1.05 eV at −2 (from 1 to 3 μB). With 2 μB at +3 it came to no usable end. After all that, one more structure on the reported site was supplied, since other runs of ours suggested a lower state or a further stable charge. At −3 there was one that we had relaxed from HSE06's structure in a first pass. That one was relaxed in r²SCAN+rVV10 in the first supercell and, if it was sound there, in the larger one, which decides. At −3 it gave no clearly lower state that is counted in r²SCAN+rVV10. Each of two sites of Sb had its own search through the charges. The numbers here are for the site Sb2, on which the defect costs least in r²SCAN+rVV10, to within 0.05 eV, at a charge of 0.", "The levels on the other site are only for information, and are from r²SCAN+rVV10's energies in the first supercell, counted from HSE06's valence-band top. On Sb1 it costs 0.32 eV more in mid-gap, and has (+3/0) at 0.07 eV; (0/−1) at 1.39 eV; (−1/−3) at 1.43 eV.", "Only the nearest neighbours are listed, so longer bonds may be left out.", "An element's sites are numbered in the order in which the structure lists them.", "Every value leaves out spin–orbit coupling, which in r²SCAN+rVV10 narrows the host's gap by 0.06 eV (4%).", "The host was relaxed with its symmetry kept. On a coarser k-mesh that both codes took, VASP's gap with the supercell's PAW files differs from our DFT code's in HSE06 by −0.042 eV (−2.3%), and in DD-RSH-CAM by −0.082 eV (−4.5%). The conduction-band bottom is set by our DFT code's gap, so depths below it from VASP's cells would change by as much against VASP's own.", "DD-RSH-CAM's share of exact exchange comes from the electronic permittivity in r²SCAN, and wasn't made self-consistent. Fitted to the screening in the random-phase approximation on r²SCAN's bands, its inverse range is 1.24 Å⁻¹.", "The search can still miss a lower structure. In 91 settled defects of a random sample, twelve further random starting structures at each charge that they held lowered the least energy at some Fermi level by over 0.1 eV in 11, in r²SCAN's first supercell. The median of those falls was 0.4 eV (17% of the gap), and the largest 1.9 eV. Counting unstable charges too, 27 of 424 states fell by over 0.1 eV. This record's values include no such further random structures.", "To scale any error here, 0.1 eV is 5.5% of this crystal's gap in HSE06. The tests and other runs of ours that the methods' notes cite mostly used earlier builds of the programs."], "on r²SCAN+rVV10": ["At a charge of +3, r²SCAN+rVV10 in our DFT code has a state with opposed moments and no net spin that lies 0.13 eV lower on the same structure. It has a carrier in a wide orbital, which that functional's narrow gap favours, so it may be false.", "Aligned by the mean electrostatic potential, HSE06's valence-band top lies 0.23 eV below r²SCAN+rVV10's, and its conduction-band bottom 0.15 eV above r²SCAN+rVV10's, whose gap is 1.45 eV with the supercell's settings. Unless it is said below, a deep level stays put while those edges move, so its depth changes by that edge's shift.", "With r²SCAN+rVV10, VASP also relaxed the states that are stable or nearly so in a larger supercell, of 120 atoms whose images lie 16.0 Å apart, and corrected them likewise. That changed their energies by 0.00 eV at +3, +0.01 eV at +2, −0.06 eV at +1, −0.04 eV at 0, 0.00 eV at −1, +0.20 eV at −2 and +0.10 eV at −3. In that cell they and the perfect crystal were last relaxed with four k-points in place of one, which by itself changed their energies by up to 0.03 eV, except that a state with a trapped or a widely spread carrier kept one, and takes that change from a state without it. The results include those changes, while the structures and the relaxation that follows a capture are the first cell's. Any other charge takes the change of the nearest one that was repeated, or of that one's earlier structure where the larger cell chose another. Counting from the valence-band top, and with the structures that the larger cell chose, the first cell alone gave (+3/0) at 0.03 eV; (0/−2) at 1.31 eV; (−2/−3) at 1.77 eV. Not all of that is settled. A still larger cell might move (−1/−2) by up to as much again, either way.", "At a charge of +3, it has 5 S at 2.04 to 2.45 Å, where Sb had 5 S at 2.47 to 2.84 Å, and lies 0.8 Å off the site. At a charge of 0, with three unpaired electrons and 89% of the atoms' spin on one Cr, it has 5 S at 2.31 to 2.47 Å, where Sb had 5 S at 2.47 to 2.84 Å, and lies 0.3 Å off the site. At a charge of −1, with four unpaired electrons and 92% of the atoms' spin on one Cr, it has 5 S at 2.48 to 2.54 Å, where Sb had 5 S at 2.47 to 2.84 Å, and lies 0.3 Å off the site. At a charge of −2, with three unpaired electrons and 90% of the atoms' spin on one Cr, it has 6 S at 2.36 to 2.49 Å, where Sb had 5 S at 2.47 to 2.84 Å, and lies 0.4 Å off the site, and one S atom has moved 1.3 Å towards the defect's site. At a charge of −3, with four unpaired electrons and 92% of the atoms' spin on one Cr, it has 5 S at 2.48 to 2.54 Å, where Sb had 5 S at 2.47 to 2.84 Å, and lies 0.3 Å off the site.", "At a charge of −1 the defect can capture a hole from the valence-band top, which frees 1.38 eV. The atoms then move, by 2.9 amu^½ Å in mass-weighted distance, and give 0.51 eV to phonons, so the emission peaks at 0.87 eV. Of that relaxation, 0.14 eV is the correction for the cell's size, mostly for the ions' polarisation beyond it. The motion and its forces are only those within the cell. By the forces that set off that motion, the phonons' mean energy is 28 meV, and so the Huang–Rhys factor is 18. That makes the band 0.28 eV wide at half its height in the cold, and 0.40 eV at 300 K. The two states' parabolas cross 0.37 eV up, which is the classical barrier to capture without light. Any error in HSE06's gap passes into these energies. Stiff modes rule the phonons' mean energy, so the Huang–Rhys factor is a lower bound. This isn't the light of a transition within Cr's own d or f shells, which wasn't calculated. In our tests of an earlier version of this method in GaN, emission peaks were 0.15 to 0.9 eV too low, or 4 to 26% of its gap.", "At a charge of +1 at least one starting structure didn't settle, or moved atoms too far out for this cell, and is left out. Where Cr has a partly filled d or f shell, its levels are less sure, since r²SCAN misplaces such a shell. At a charge of −2 a state with five unpaired electrons lay lowest in PBEsol, but had some of its charge in a band. So the one that was kept, with three unpaired electrons, may be an excited state, and that charge more stable than it seems. That near the conduction-band bottom, and at so high a charge, (−2/−3) may not lie in the gap at all, given the error of the correction for the cell's size. No sure result came of the search for a distortion that traps an electron at a charge of +3, so a lower state at a charge of +2 may have been missed.", "These further numbers aren't settled. At a charge of +2 the search for a trapped electron found one that is bound by 1.28 eV, but its level reached the gap's other edge, where this method can't follow it. The distortion that traps the electron costs 0.18 eV, so that its light would peak at 0.36 eV.", "The charge +2 misses being stable by 0.19 eV. But its hole is taken to move with the valence-band top from r²SCAN to HSE06, which adds 0.46 eV, while those at +3 aren't, in much the same structure. So it may be stable, and its energy and levels aren't settled. Whether a charge more positive than 0 is stable isn't known, since that turns on an energy that this method can't give.", "These numbers aren't settled, and are only for information. With the Fermi level at the valence-band top, the formation energy came out at 0.85 eV at a charge of +3, 1.05 eV at +2 and 0.93 eV at +1. Counted from the valence-band top, the runs put the level (+3/0) at 0.01 eV.", "With the Fermi level less than 0.02 eV below the conduction-band bottom its energy is below zero, so it would form until it had pushed the Fermi level back.", "The charges −1 and −2 are stable by 0.09 eV at most, which is within this method's error, so they may not all be stable.", "The chemical potentials rest on energies at 0 K in r²SCAN+rVV10, by our DFT code, of the elements, the host and any competing phases, each relaxed within its symmetry and searched for lower magnetic states in small cells. Those phases were picked from lists of known and predicted crystals by earlier calculations and learned potentials' estimates, so one may have been missed. Unmeasured cells that seem to be only the host with a little of the guest weren't counted.", "The formation energy depends only on the difference between the two chemical potentials, and other pairs may give the same."], "on HSE06": ["Our DFT code then relaxed the perfect cell and ten of the defect's structures in HSE06, on the same lattice but without dispersion forces. The perfect cell's atoms moved by up to 0.03 Å, which gained 0.14 eV, and the defect's structures were given the same moves beforehand. The valence-band top and the gap of 1.84 eV are HSE06's by our DFT code for the crystal's own cell, whose atoms were relaxed likewise, but on a k-mesh and with its symmetry kept. That widened the gap by 0.01 eV.", "At each structure's end our DFT code searched for a lower electronic state, with the net spin free. The atoms were held in that search, so it can miss a state that is lower only once they have moved. At a charge of +3 it found a state 0.30 eV lower, with a net moment of 0.0 μB, which isn't counted, since a carrier is in a band or a wide orbital there, which gains too much by exchange with itself in so small a cell.", "Last, this hybrid relaxed the defect straight from each supplied structure. At −3 that gave no clearly lower state that is counted.", "With r²SCAN+rVV10, VASP also relaxed the states that are stable or nearly so in a larger supercell, of 120 atoms whose images lie 16.0 Å apart, and corrected them likewise. That changed their energies by 0.00 eV at +3, +0.01 eV at +2, −0.06 eV at +1, −0.04 eV at 0, 0.00 eV at −1, +0.20 eV at −2 and +0.10 eV at −3. In that cell they and the perfect crystal were last relaxed with four k-points in place of one, which by itself changed their energies by up to 0.03 eV, except that a state with a trapped or a widely spread carrier kept one, and takes that change from a state without it. HSE06 wasn't run in that cell, and its energies at those charges are given the same changes. A still larger cell might move a level by up to as much again, either way. Any other charge takes the change of the nearest one that was repeated, or of that one's earlier structure where the larger cell chose another. But the hybrid's state takes +0.24 eV at −3 instead, which is r²SCAN+rVV10's change for another of its structures or spins.", "As the Fermi level rises through the gap, the defect's charge goes from 0 to −1, then −3. (0/−1) lies 1.08 eV above the valence-band top and 0.75 eV below the conduction-band bottom. (−1/−3) lies 1.65 eV above the valence-band top and 0.19 eV below the conduction-band bottom. It takes more than one electron at once (negative U), and there the charge −2 lies 0.23 eV higher. No positive state was found to be stable in the gap (though the crossing (+1/0) lies only 0.02 eV inside the valence band).", "Counting from the valence-band top, the study from r²SCAN+rVV10's energies, in HSE06's gap of 1.83 eV on r²SCAN's structure, has (+3/0) at 0.01 eV; (0/−1) at 1.38 eV; (−1/−2) at 1.48 eV; (−2/−3) at 1.67 eV. Not all of that study's levels are settled.", "At a charge of 0, with three unpaired electrons and 91% of the atoms' spin on one Cr, it has 5 S at 2.27 to 2.44 Å, where Sb had 5 S at 2.43 to 2.83 Å, and lies 0.4 Å off the site. At a charge of −1, with four unpaired electrons and 92% of the atoms' spin on one Cr, it has 5 S at 2.49 to 2.58 Å, where Sb had 5 S at 2.43 to 2.83 Å, and lies 0.3 Å off the site. At a charge of −3, with four unpaired electrons and 92% of the atoms' spin on one Cr, it has 5 S at 2.48 to 2.59 Å, where Sb had 5 S at 2.43 to 2.83 Å, and 2 Sb atoms have moved 0.9 Å off their sites.", "In HSE06 some of the charge is in a band at a charge of +2, so that state is left out.", "The defect's own relaxation in HSE06 gained 0.10 eV at +3, 0.03 eV at +1, 0.02 eV at 0, 0.04 eV at −1, 0.04 eV at −2 and 0.23 eV at −3.", "At a charge of −1 the defect can capture a hole from the valence-band top, which frees 1.08 eV. The atoms then move, by 3.6 amu^½ Å in mass-weighted distance, and give 0.66 eV to phonons, so the emission peaks at 0.43 eV. Of that relaxation, 0.15 eV is the correction for the cell's size, mostly for the ions' polarisation beyond it. The motion and its forces are only those within the cell. By the forces that set off that motion, the phonons' mean energy is 28 meV, and so the Huang–Rhys factor is 24. That makes the band 0.32 eV wide at half its height in the cold, and 0.45 eV at 300 K. The two states' parabolas cross 0.07 eV up, which is the classical barrier to capture without light. Any error in HSE06's gap passes into these energies. Stiff modes rule the phonons' mean energy, so the Huang–Rhys factor is a lower bound. This isn't the light of a transition within Cr's own d or f shells, which wasn't calculated. By these energies so much of what the capture frees goes to phonons that it would hardly give light, so its peak and width are only for information. This hybrid's light, as it's calculated here, wasn't checked against measurement.", "At a charge of +1 at least one starting structure didn't settle, or moved atoms too far out for this cell, and is left out. Where Cr has a partly filled d or f shell, its levels are less sure, since its starting structures and spins come mostly from semilocal functionals, and a hybrid too can misplace such a shell. That near the conduction-band bottom, and at so high a charge, (−1/−3) may not lie in the gap at all, given the error of the correction for the cell's size. No sure result came of the search for a distortion that traps an electron at a charge of +3, so a lower state at a charge of +2 may have been missed.", "In the study in r²SCAN, the last two electrons at a charge of −3 leave the spin as it was, and this Cr's bonds about as long. So they may be a pair that the perfect crystal would trap too, which wasn't calculated, and that charge may not be the defect's own."], "on DD-RSH-CAM": ["Our DFT code then relaxed the perfect cell and ten of the defect's structures in DD-RSH-CAM, on the same lattice but without dispersion forces. The perfect cell's atoms moved by up to 0.03 Å, which gained 0.10 eV, and the defect's structures were given the same moves beforehand. The valence-band top and the gap of 1.81 eV are DD-RSH-CAM's by our DFT code for the crystal's own cell, whose atoms were relaxed likewise, but on a k-mesh and with its symmetry kept. That widened the gap by 0.01 eV. DD-RSH-CAM's share of exact exchange falls from 100% at short range to 9% at long range, which is the inverse of the crystal's electronic permittivity, and is half way between at 0.4 Å.", "At each structure's end our DFT code searched for a lower electronic state, with the net spin free. The atoms were held in that search, so it can miss a state that is lower only once they have moved. At a charge of +3 it found a state 1.95 eV lower, with a net moment of 0.0 μB, which isn't counted, since a carrier is in a band or a wide orbital there, which gains too much by exchange with itself in so small a cell.", "Last, this hybrid relaxed the defect straight from each supplied structure. At −3 that gave no clearly lower state that is counted.", "With r²SCAN+rVV10, VASP also relaxed the states that are stable or nearly so in a larger supercell, of 120 atoms whose images lie 16.0 Å apart, and corrected them likewise. That changed their energies by 0.00 eV at +3, +0.01 eV at +2, −0.06 eV at +1, −0.04 eV at 0, 0.00 eV at −1, +0.20 eV at −2 and +0.10 eV at −3. In that cell they and the perfect crystal were last relaxed with four k-points in place of one, which by itself changed their energies by up to 0.03 eV, except that a state with a trapped or a widely spread carrier kept one, and takes that change from a state without it. DD-RSH-CAM wasn't run in that cell, and its energies at those charges are given the same changes. A still larger cell might move a level by up to as much again, either way. Any other charge takes the change of the nearest one that was repeated, or of that one's earlier structure where the larger cell chose another. But the hybrid's state takes +0.24 eV at −3 instead, which is r²SCAN+rVV10's change for another of its structures or spins.", "As the Fermi level rises through the gap, the defect's charge goes from 0 to −1, then −3. (0/−1) lies 0.80 eV above the valence-band top and 1.02 eV below the conduction-band bottom. (−1/−3) lies 1.63 eV above the valence-band top and 0.18 eV below the conduction-band bottom. It takes more than one electron at once (negative U), and there the charge −2 lies 0.48 eV higher. No positive state was found to be stable in the gap.", "Counting from the valence-band top, the study from r²SCAN+rVV10's energies, in HSE06's gap of 1.8 eV, has (+3/0) at 0.01 eV; (0/−1) at 1.38 eV; (−1/−2) at 1.48 eV; (−2/−3) at 1.67 eV. That puts (+3/0) 1.81 eV, (0/−1) 0.44 eV, (−1/−2) 0.35 eV and (−2/−3) 0.16 eV below HSE06's conduction-band bottom. Not all of that study's levels are settled.", "At a charge of 0, with three unpaired electrons and 91% of the atoms' spin on one Cr, it has 5 S at 2.29 to 2.46 Å, where Sb had 5 S at 2.44 to 2.83 Å, and lies 0.4 Å off the site. At a charge of −1, with four unpaired electrons and 94% of the atoms' spin on one Cr, it has 5 S at 2.53 to 2.62 Å, where Sb had 5 S at 2.44 to 2.83 Å, and lies 0.3 Å off the site. At a charge of −3, with four unpaired electrons and 94% of the atoms' spin on one Cr, it has 5 S at 2.51 to 2.62 Å, where Sb had 5 S at 2.44 to 2.83 Å, and 2 Sb atoms have moved 0.9 Å off their sites.", "In DD-RSH-CAM some of the charge is in a band at a charge of +2 and +1, so those are left out.", "The defect's own relaxation in DD-RSH-CAM gained 0.20 eV at +3, 0.02 eV at 0, 0.06 eV at −1, 0.04 eV at −2 and 0.22 eV at −3.", "At a charge of 0 the defect can capture an electron from the conduction-band bottom, which frees 1.02 eV. The atoms then move, by 3.6 amu^½ Å in mass-weighted distance, and give 0.66 eV to phonons, so the emission peaks at 0.35 eV. Of that relaxation, 0.15 eV is the correction for the cell's size, mostly for the ions' polarisation beyond it. The motion and its forces are only those within the cell. By the forces that set off that motion, the phonons' mean energy is 33 meV, and so the Huang–Rhys factor is 20. That makes the band 0.35 eV wide at half its height in the cold, and 0.46 eV at 300 K. The two states' parabolas cross 0.05 eV up, which is the classical barrier to capture without light. Any error in DD-RSH-CAM's gap passes into these energies. Stiff modes rule the phonons' mean energy, so the Huang–Rhys factor is a lower bound. This isn't the light of a transition within Cr's own d or f shells, which wasn't calculated. By these energies so much of what the capture frees goes to phonons that it would hardly give light, so its peak and width are only for information. This hybrid's light, as it's calculated here, wasn't checked against measurement.", "At a charge of +1 at least one starting structure didn't settle, or moved atoms too far out for this cell, and is left out. Where Cr has a partly filled d or f shell, its levels are less sure, since its starting structures and spins come mostly from semilocal functionals, and a hybrid too can misplace such a shell. That near the conduction-band bottom, and at so high a charge, (−1/−3) may not lie in the gap at all, given the error of the correction for the cell's size. No sure result came of the search for a distortion that traps an electron at a charge of +3, so a lower state at a charge of +2 may have been missed.", "In the study in r²SCAN, the last two electrons at a charge of −3 leave the spin as it was, and this Cr's bonds about as long. So they may be a pair that the perfect crystal would trap too, which wasn't calculated, and that charge may not be the defect's own."]}, "run_times": ["HSE06 single point, with a search for lower states, in our DFT code, 2 runs (60 atoms): 202 to 284 s each on 8 vCPUs (AMD EPYC).", "HSE06 relaxation, with a search for lower states, in our DFT code, 12 runs (60 atoms): 418 to 3,857 s each on 8 vCPUs (AMD EPYC, Intel Xeon).", "HSE06 band edges of the host in our DFT code, 2 runs (20 atoms): 37 to 92 s each on 16 vCPUs (AMD EPYC, Intel Xeon).", "HSE06 relaxation of the host's own cell in our DFT code (20 atoms): 162 s on 8 vCPUs (Intel Xeon).", "DD-RSH-CAM single point, with a search for lower states, in our DFT code, 2 runs (60 atoms): 294 to 701 s each on 8 vCPUs (AMD EPYC).", "DD-RSH-CAM relaxation, with a search for lower states, in our DFT code, 12 runs (60 atoms): 800 to 7,158 s each on 8 vCPUs (AMD EPYC, Intel Xeon).", "DD-RSH-CAM band edges of the host in our DFT code, 2 runs (20 atoms): 164 to 165 s each on 16 vCPUs (Intel Xeon).", "DD-RSH-CAM relaxation of the host's own cell in our DFT code (20 atoms): 129 s on 8 vCPUs (AMD EPYC).", "HSE06 single point of a reference in our DFT code, 2 runs (2 atoms): 23 to 29 s each on 8 vCPUs (AMD EPYC).", "r²SCAN+rVV10 single point, with a search for lower states, in our DFT code, 6 runs (60 atoms): 66 to 166 s each on 8 vCPUs (AMD EPYC, Intel Xeon).", "r²SCAN+rVV10 single point of a reference in our DFT code, 2 runs (2 atoms): 6 to 8 s each on 8 vCPUs (AMD EPYC, Intel Xeon)."]}